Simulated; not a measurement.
{"formula": "C7H8AgN3O4", "space_group": "P-1", "property": "refractive index and optical absorption", "method": {"name": "r²SCAN+rVV10 by independent particles, moved to HSE06's gap, without excitons, local fields, phonons or spin–orbit coupling", "program": "dft", "known_error": "In our tests on three crystals of molecules or rare-gas atoms the refractive index was 6 to 9% too high, partly because their relaxed cells are denser than the measured ones."}, "notes": ["Local fields, which are strong in a molecule or a molecular ion, would lower the index most along its bonds, and can halve the birefringence, though they hardly changed a carbonate's.", "The onsets rest on HSE06's gap, which is too narrow in such crystals, and leave out excitons, which lower a real edge and so take back much of that error, or reverse it. In our two tests, that gap lay 0.3 and 0.4 eV above the measured edge of absorption.", "Coordinates of k are in the reciprocal axes of the conventional cell.", "The remaining notes are on the crystal's structure and ground state.", "r²SCAN+rVV10 puts Cu's and Ag's filled d levels too high, so such a compound's gap is typically 0.6 to 1.1 eV too narrow, and can close."], "structure": {"cell": {"a": 7.086, "b": 7.184, "c": 9.884, "alpha": 86.62, "beta": 79.41, "gamma": 61.25}, "sites": [["Ag", "1a", 0, 0, 0], ["Ag", "1c", 0, 0.5, 0], ["C", "2i", 0.2436, 0.285, 0.4445], ["C", "2i", 0.2732, 0.3683, 0.198], ["C", "2i", 0.3176, 0.2423, 0.5694], ["C", "2i", 0.3645, 0.3167, 0.3277], ["C", "2i", 0.3547, 0.7491, 0.5362], ["C", "2i", 0.4308, 0.695, 0.6635], ["C", "2i", 0.4783, 0.7776, 0.4218], ["O", "2i", 0.0169, 0.213, 0.6738], ["O", "2i", 0.1036, 0.3489, 0.1959], ["O", "2i", 0.2517, 0.1824, 0.7998], ["O", "2i", 0.3619, 0.4287, 0.0961], ["N", "2i", 0.1887, 0.211, 0.6872], ["N", "2i", 0.267, 0.8867, 0.105], ["N", "2i", 0.311, 0.656, 0.7708], ["H", "2i", 0.0885, 0.2953, 0.438], ["H", "2i", 0.17, 0.6584, 0.7611], ["H", "2i", 0.1973, 0.7633, 0.5295], ["H", "2i", 0.2322, 0.8016, 0.1817], ["H", "2i", 0.2689, 1.0121, 0.146], ["H", "2i", 0.3755, 0.605, 0.858], ["H", "2i", 0.4151, 0.7898, 0.047], ["H", "2i", 0.4222, 0.8144, 0.3244]], "relaxed_in": "r²SCAN+rVV10", "starting_structure": "a measured one from the Crystallography Open Database"}, "values": {"refractive_index_at_long_wavelengths": 1.98, "electronic_permittivity": 3.93, "refractive_index_at_589_nm": 2.21, "refractive_index_at_589_nm_by_polarisation": {"nearly perpendicular to the ac plane": 1.65, "at 29° from a": 2.0, "at 40° from c": 2.82}, "birefringence_at_long_wavelengths": 0.743, "birefringence_at_589_nm": 1.169, "abbe_number": null, "onset_of_direct_absorption_at_1_per_μm_eV": 2.52, "onset_above_band_gap_eV": 0.0, "onset_of_direct_absorption_at_10_per_μm_eV": 2.57, "direct_absorption_at_589_nm_per_μm": 0, "efficiency_of_an_ideal_solar_cell_0.5_μm_thick_by_direct_absorption_percent": 12.1}, "ground_state": {"method": "r²SCAN+rVV10", "program": "dft", "energy_above_hull_meV_per_atom": 297, "magnetic_order": "none"}, "notes_on_the_results": {"notes": ["Every transition is moved up by 0.86 eV, which makes the least direct gap 2.52 eV, as in HSE06. That is also its band gap.", "The transition across r²SCAN+rVV10's least direct gap, at the zone-boundary point k = (0, 0, 0.5), is weak: its Kane energy 2|p|²/m is 0.74 eV, as a mean over polarisations. The first transition at that point whose mean Kane energy is 1 eV or more lies 1.15 eV higher. But absorption is strong just above that gap, so the transition across the least direct gap doesn't describe the edge.", "Some polarisation reaches 1 per μm at 2.52 eV, and at 3.50 eV all of them do, a spread of 0.98 eV. The first polarisation lies at 36° from c and the last at 30° from a, 88° apart.", "Up to 10 eV, the mean ε₂, smoothed by 0.1 eV, has 5 peaks, of which the lowest in energy and the most prominent are 4.6 at 3.5 eV, 2.8 at 5.8 eV, 2.2 at 7.3 eV and 2.0 at 8.9 eV.", "The mean index rises by 0.6956 from 656 to 486 nm, for an Abbe number of 1.7, which doesn't count, since the crystal absorbs at or near those wavelengths.", "Sunlight (AM1.5G) offers 5.9 mA/cm² above the band gap of 2.52 eV, of which a film 500 nm thick on a mirror, with no reflection at its front, absorbs 5.9. With only the radiative loss of a perfect absorber with that gap, a film's efficiency would be 12.1%.", "The remaining notes are on the crystal's structure and ground state.", "Its volume ends 5% smaller than in the measured structure from which it began. The calculation leaves out thermal and zero-point expansion."]}, "run_times": {"this_property": ["HSE06 single point with band energies (46 atoms, 24 k-points, bands at 4 k-points): 50 s on 32 vCPUs (Intel Xeon).", "r²SCAN+rVV10 single point with independent-particle optics (46 atoms, 48 k-points, 202 bands, k·p interpolation between the k-points): 64 s on 16 vCPUs (Intel Xeon).", "r²SCAN+rVV10 single point with independent-particle optics (46 atoms, 48 k-points, 1 k-point for the optics, 59 empty bands): 27 s on 16 vCPUs (Intel Xeon).", "Together these used 51 vCPU-minutes."]}}